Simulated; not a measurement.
{"formula": "CaSc2MoO6", "space_group": "P1", "property": "band gap", "method": {"name": "HSE06, without phonons or spin–orbit coupling", "program": "dft", "known_error": "In our one test on a magnet of a 4d or 5d metal HSE06's gap was about 2 eV wider than the measured one, and in 44 magnetic insulators of 3d metals it missed by 0.7 eV on average."}, "notes": ["Whether the gap is direct is judged in the zone of the magnetic cell, which is twice as large as the crystal's primitive cell and folds its bands.", "An atomic sphere holds only a third to three quarters of a 4d or 5d ion's spin.", "The remaining notes are on the crystal's structure and ground state.", "The gap in r²SCAN+U may be too narrow, but a U on Mo or W can also open a gap in a crystal that is really a metal.", "r²SCAN+U can choose the wrong magnetic order, or give one to a crystal that really has none."], "caution": "Some of these results are doubtful; see the notes after them.", "structure": {"cell": {"a": 5.402, "b": 5.411, "c": 5.706, "alpha": 90.46, "beta": 117.46, "gamma": 119.41}, "sites": [["Ca", "1a", 0, 0, 0], ["Sc", "1a", 0.5546, 0.2761, 0.827], ["Sc", "1a", 0.5669, 0.7886, 0.3512], ["Mo", "1a", 0.9635, 0.4772, 0.444], ["O", "1a", 0.0735, 0.4322, 0.1578], ["O", "1a", 0.0816, 0.2066, 0.6329], ["O", "1a", 0.4554, 0.8895, 0.6401], ["O", "1a", 0.5085, 0.0829, 0.1515], ["O", "1a", 0.7372, 0.6491, 0.1602], ["O", "1a", 0.7655, 0.5666, 0.6336]], "relaxed_in": "r²SCAN+U (U = 2.7 eV on Mo)", "starting_structure": "a calculated one from the Alexandria database"}, "values": {"band_gap_eV": 2.01, "gap_type": "indirect, but nearly direct", "least_direct_gap_eV": 2.03, "sizes_of_the_largest_moments_within_atomic_spheres_μB": {"Mo": 1.08}}, "ground_state": {"method": "r²SCAN+U", "program": "dft", "energy_above_hull_meV_per_atom": 74, "band_gap_eV": 1.8, "magnetic_order": "antiferromagnetic"}, "notes_on_the_results": {"notes": ["HSE06 can hold up moments and open a false gap in a compound of a 4d or 5d metal that is really a metal, as many ruthenates and molybdates are."]}, "run_times": {"this_property": ["HSE06 single point with band energies, 2 runs (20 atoms, 36 k-points, bands at 9 k-points, spin-polarised): 79 to 85 s each on 16 vCPUs (AMD EPYC).", "PBEsol+U single point, 2 runs (20 atoms, 12 k-points, spin-polarised): 12 to 14 s each on 4 vCPUs (AMD EPYC).", "PBEsol+U search for the lowest filling of the orbitals (20 atoms, 12 k-points, spin-polarised, light settings): 60 s on 4 vCPUs (AMD EPYC).", "Together these used 49 vCPU-minutes."]}}